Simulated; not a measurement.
{"material": "amorphous B₅₈Si₄₂ at 2.279 g/cm³", "nominal_atomic_percent": {"B": 58.0, "Si": 42.0}, "how_its_cells_were_made": "Learned potentials (NEPs) cooled 6 melts of about 100 atoms (starting temperature 2200 to 2500 K) at 4.8 to 5.4 K/ps, at the stated density. Of several coolings of each, the amorphous one of lowest energy was annealed by the learned potential PET-MAD. The amorphous ones were 6 from NEP89. VASP, in r²SCAN+rVV10 without spin, then relaxed each glass's atoms at 0 K. Springs hindered gas molecules from forming while it was hot. The density is an input. So fast a quench leaves far more dangling bonds than a real film has, and the composition may really crystallise or unmix.", "cell": "Number 4 of 6. One cell's values scatter about the glass's.", "atoms_in_the_cell": {"B": 58, "Si": 42}, "structure": {"method": "A learned potential's quench, last relaxed in r²SCAN+rVV10 by our DFT code.", "cubic_cell_side_angstrom": 10.959, "positions_angstrom": {"B": [[0.7, 9.13, 5.49], [5.73, 2.05, 4.7], [2.4, 8.09, 7.69], [3.87, 4.14, 10.25], [8.07, 0.47, 5.14], [5.88, 7.88, 3.32], [3.27, 9.44, 2.78], [0.66, 2.99, 7.09], [0.69, 7.3, 7.77], [0.32, 4.66, 6.63], [3.62, 5.72, 5.09], [3.23, 8.42, 1.42], [8.4, 4.45, 7.86], [8.81, 2.78, 8.27], [5.28, 3.07, 10.0], [9.65, 5.32, 7.06], [4.75, 6.94, 5.77], [7.1, 1.69, 5.77], [6.87, 3.38, 5.1], [4.64, 5.44, 6.64], [9.96, 2.54, 9.6], [4.55, 3.69, 7.24], [6.36, 0.42, 4.72], [5.95, 3.44, 3.55], [0.74, 2.82, 8.9], [5.85, 10.05, 8.64], [7.19, 9.0, 8.1], [8.44, 9.24, 9.31], [1.25, 4.37, 8.1], [10.39, 2.11, 7.96], [9.21, 7.1, 9.82], [4.34, 8.11, 2.65], [8.89, 10.04, 5.41], [2.9, 9.83, 7.44], [7.43, 10.75, 8.72], [10.61, 8.08, 6.45], [1.08, 8.23, 9.2], [2.99, 5.06, 0.32], [1.56, 10.62, 6.52], [9.43, 5.65, 8.85], [5.71, 8.28, 8.74], [7.2, 9.47, 0.13], [5.61, 9.96, 5.4], [1.26, 7.6, 6.13], [4.03, 3.14, 8.83], [6.44, 10.8, 10.23], [8.22, 10.64, 10.27], [2.33, 9.05, 6.02], [1.92, 10.9, 8.36], [0.11, 5.73, 8.03], [5.74, 2.91, 8.33], [5.8, 8.22, 5.05], [0.81, 10.0, 9.37], [5.59, 9.25, 10.22], [8.75, 4.0, 9.55], [2.41, 9.36, 9.07], [10.24, 9.78, 6.4], [9.75, 3.45, 6.79]], "Si": [[10.23, 8.87, 8.39], [9.09, 6.86, 5.89], [4.24, 7.18, 7.85], [8.82, 2.73, 5.16], [4.69, 10.64, 7.1], [10.88, 4.45, 9.89], [3.65, 9.38, 10.67], [7.01, 3.99, 10.7], [1.73, 1.62, 5.86], [7.21, 7.67, 10.0], [10.29, 2.9, 3.33], [9.29, 6.56, 3.61], [4.38, 4.82, 3.45], [0.23, 5.17, 3.12], [3.2, 4.97, 8.37], [7.14, 6.45, 2.73], [3.1, 0.69, 0.33], [4.0, 2.45, 3.74], [0.28, 9.78, 3.62], [0.89, 1.15, 3.71], [7.17, 9.14, 2.1], [3.85, 8.65, 4.74], [1.02, 5.35, 0.77], [4.18, 6.27, 1.42], [5.48, 1.42, 0.15], [1.53, 5.75, 5.25], [2.96, 0.6, 2.68], [10.88, 0.18, 7.73], [6.5, 4.44, 6.81], [4.09, 1.97, 6.21], [8.81, 1.79, 1.95], [9.09, 8.98, 3.52], [0.19, 7.42, 10.88], [0.7, 10.76, 0.25], [7.26, 1.59, 7.8], [9.62, 1.01, 10.93], [6.67, 2.71, 1.78], [7.51, 8.65, 6.16], [1.17, 8.92, 1.64], [7.49, 0.24, 3.08], [6.41, 6.06, 0.59], [2.43, 1.77, 9.26]]}}, "density": {"method": "It's an input.", "g_per_cm3": 2.28}, "pressure": {"method": "The static pressure at that density, in r²SCAN+rVV10 by our DFT code.", "known_error": "It was within 1.5 GPa of VASP's in 19 films. It depends on the quench, and isn't a prediction of a deposited film's stress.", "gpa": -3.8}, "thermal_conductivity": {"method": "Calculated by the harmonic theory of Allen and Feldman, in r²SCAN+rVV10 without spin, by our plane-wave PAW DFT code. That relaxed the cell's atoms again at its volume, to 0.003 eV/Å, and found its force constants by perturbation theory, at 500 eV and the k-point (¼, ¼, ¼). They were interpolated to 4×4×4 wavevectors. The long-ranged forces of the Born charges are left out in this cell, where the filled and empty levels at that k-point, which may be a defect's, lie within 0.5 eV, and the levels there are smeared by 0.05 eV. A mode's diffusivity sums its couplings to the others by the heat flux, and we gave that sum's delta function a Gaussian's standard deviation of 1.5 meV, which is four spacings of the lower half of the modes. The modes have Bose–Einstein statistics, and the structure is frozen at every temperature. Anharmonicity, the long free paths of sound waves, any electrons' heat and a film's interfaces are left out.", "known_error": "It failed its check, and can read far too low. For 17 films of silicon nitride, silicon and carbon at room temperature, it gave a median 0.7 of the measured value, and 0.4 to 1.0 for eight in ten. It told them apart no better than one constant does. Hydrogenated silicon came out at a third of the measured value, and a bulk diamond-like carbon at under a tenth. Three carbon films read 0.8 to 1.5 at room temperature, and 0.4 to 0.9 at 100 K.", "cautions": ["Some of these results are doubtful; see the notes after them."], "at_300_k_w_per_m_k": 0.818, "along_x_y_and_z_at_300_k_w_per_m_k": [0.81, 0.887, 0.757], "by_temperature_w_per_m_k": {"100 K": 0.415, "150 K": 0.589, "200 K": 0.7, "250 K": 0.771, "300 K": 0.818, "400 K": 0.872, "500 K": 0.901, "600 K": 0.918}, "notes_on_the_results": {"cautions": ["In this cell, some interpolated modes away from Γ are imaginary, and are left out.", "In this cell, halving or doubling the Gaussian changes the value at 300 K by 10%.", "In this cell, halving or doubling the Gaussian changes the value at 100 K by 21%."]}}, "run_times": ["r²SCAN+rVV10 relaxation, perturbation theory and Allen–Feldman sums in our DFT code (100 atoms): 307 s on 16 vCPUs (AMD EPYC)."]}